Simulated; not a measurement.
{"formula": "WMo3Te4Se4", "space_group": "P3m1", "property": "band gap", "method": {"name": "HSE06, without phonons or spin–orbit coupling, but for the values that name the coupling", "program": "dft"}, "notes": ["The change that spin–orbit coupling makes to the gap is from HSE06 made self-consistent with it.", "The gap with the coupling is the one to compare with measurement.", "In our tests on 16 gaps under 4 eV, HSE06 with the coupling was 0.2 eV narrower than measured on average, and it can be 1 eV narrower in an ionic crystal.", "The remaining notes are on the crystal's structure and ground state.", "The ground state's two gaps alone don't show whether spin–orbit coupling has inverted the bands."], "caution": "Some of these results are doubtful; see the notes after them.", "structure": {"cell": {"a": 3.419, "c": 27.312}, "sites": [["W", "1a", 0, 0, 0], ["Mo", "1a", 0, 0, 0.4857], ["Mo", "1b", "1/3", "2/3", 0.2498], ["Mo", "1b", "1/3", "2/3", 0.7355], ["Te", "1a", 0, 0, 0.6681], ["Te", "1a", 0, 0, 0.8029], ["Te", "1b", "1/3", "2/3", 0.0677], ["Te", "1b", "1/3", "2/3", 0.9323], ["Se", "1a", 0, 0, 0.1904], ["Se", "1a", 0, 0, 0.3091], ["Se", "1b", "1/3", "2/3", 0.4264], ["Se", "1b", "1/3", "2/3", 0.5451]], "relaxed_in": "r²SCAN+rVV10", "starting_structure": "a calculated one from the Alexandria database"}, "values": {"band_gap_eV": 0.63, "gap_type": "direct", "valence_top_at": "K", "conduction_bottom_at": "K", "least_direct_gap_eV": 0.63, "band_gap_with_spin_orbit_eV": 0.32, "least_direct_gap_with_spin_orbit_eV": 0.32}, "ground_state": {"method": "r²SCAN+rVV10", "program": "dft", "energy_above_hull_meV_per_atom": 52, "band_gap_eV": 0.4, "band_gap_with_spin_orbit_eV": 0.18, "magnetic_order": "none"}, "notes_on_the_results": {"notes": ["In so narrow a gap the coupling may have inverted the bands, which this calculation doesn't check."], "on_the_method": {"known_error": "In our tests on 27 semiconductors to which it gave under 1 eV, HSE06 missed the measured gap by 0.2 eV on average."}}, "run_times": {"this_property": ["HSE06 single point with band energies, 2 runs (12 atoms): 59 s (64 k-points, bands at 2 k-points) and 68 s (49 k-points, bands at 3 k-points) on 16 vCPUs (AMD EPYC).", "HSE06 single point, 2 runs (12 atoms): 35 s (49 k-points) and 81 s (64 k-points) on 16 vCPUs.", "HSE06+SOC single point with band energies, 2 runs (12 atoms, 49 k-points): 5.1 min (bands at 4 k-points) and 9.3 min (bands at 1 k-point) on 32 vCPUs (AMD EPYC).", "Together these used 8.8 vCPU-hours."]}}